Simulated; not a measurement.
{"formula": "Sr2Am(PO4)2", "space_group": "R-3m", "property": "band gap", "method": {"name": "HSE06, without phonons or spin–orbit coupling", "program": "our DFT code", "known_error": "We have no test on such magnets, and in our tests on four magnetic dioxides of actinides HSE06 missed the measured gap by 0.3 eV on average."}, "notes": ["The least direct gap is taken within one spin.", "With americium this gap may depend on the code: in our one test, of its diiodide, VASP's was 0.4 eV narrower than our DFT code's.", "HSE06 with spin–orbit coupling isn't set up here for magnets.", "Spin–orbit coupling, which is left out, may change this gap.", "Coordinates of k are in the reciprocal axes of the conventional cell.", "The remaining notes are on the crystal's structure and ground state.", "Nearly all the compounds of Am from which the hull is built are copies of like elements' compounds, so a missing competing phase is likelier than usual.", "A partly filled 5f shell has several states in r²SCAN, and a calculation can end in one that is up to 0.1 eV per atom above the lowest, with another gap and another ranking of the magnetic orders. In our tests against measurement, r²SCAN bound trivalent americium too weakly, by about 0.8 eV for each Am atom, and tetravalent by 0.4. So it can make americium divalent where it really isn't.", "The ground state's moments on americium are the spins alone, without the orbital moments that spin–orbit coupling brings. In trivalent americium, the usual kind, the orbital moment cancels the spin, so americium may really have no moment.", "r²SCAN puts the filled 5f levels of americium too high and the empty ones too low, so the real gap may be much wider than r²SCAN's, as it was by 1.5 to 2 eV in our tests of three dioxides.", "The ground state's two gaps alone don't show whether spin–orbit coupling has inverted the bands.", "r²SCAN can choose the wrong magnetic order, or give one to a crystal that really has none."], "caution": "The crystal's structure or ground state is in some doubt; see the notes after the results.", "structure": {"cell": {"a": 5.404, "c": 19.929}, "sites": [["Sr", "6c", 0, 0, 0.2074], ["Am", "3a", 0, 0, 0], ["P", "6c", 0, 0, 0.4076], ["O", "6c", 0, 0, 0.3306], ["O", "18h", 0.1555, 0.8445, 0.5659]], "relaxed_in": "r²SCAN", "starting_structure": "a guess, made by putting other elements into another crystal's structure, with its cell estimated from like compounds, by learned potentials and a fit to DFT's volumes"}, "values": {"band_gap_eV": 2.17, "gap_type": "indirect, but nearly direct", "valence_top_at": "zone-boundary point k = (0.5, 0, 0.5)", "conduction_bottom_at": "Γ", "least_direct_gap_eV": 2.2, "least_direct_gap_at": "Γ", "band_gap_with_spin_orbit_eV": null}, "ground_state": {"method": "r²SCAN", "program": "our DFT code", "energy_above_hull_meV_per_atom": 32, "band_gap_eV": 0.78, "band_gap_with_spin_orbit_eV": 0.36, "magnetic_order": "ferromagnetic", "kind_of_order_is_decided_in_this_method": false}, "notes_on_the_results": {"notes": ["Both edges belong to the majority spin.", "The remaining notes are on the crystal's structure and ground state.", "The magnetic order is undecided, since the lowest states are too close to rank with confidence.", "The gap depends on the order: in r²SCAN and on the same k-points, another state, with opposed spins and no net moment, has a gap that is 0.16 eV wider."]}, "run_times": {"this_property": ["Our DFT code, HSE06 single point with band energies (13 atoms, 50 k-points, bands at 2 k-points, spin-polarised): 91 s on 16 vCPUs (Intel Xeon).", "Our DFT code, PBEsol+U single point (13 atoms, 16 k-points, spin-polarised): 7 s on 4 vCPUs (Intel Xeon).", "Our DFT code, HSE06 single point (13 atoms, 50 k-points, spin-polarised): 47 s on 16 vCPUs (Intel Xeon).", "Together these used 37 vCPU-minutes."]}}